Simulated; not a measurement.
{"formula": "Zr2TiFe4As4", "space_group": "Pm", "property": "electric field gradients and quadrupole couplings", "method": {"name": "r²SCAN", "program": "dft", "known_error": "In our tests on 74 crystals, none a known magnet or with a U, 83 quadrupole couplings lay typically 10% from the measured ones, but small ones can be far off, and in four salts with nearly degenerate d orbitals Fe's Mössbauer splittings were mostly 1.6 to 3 times too large."}, "notes": ["The gradients are for atoms at rest. Vzz is the tensor's principal value of largest size. A coupling is the size of eQVzz/h, for the isotope's tabulated quadrupole moment Q (Stone, IAEA, INDC(NDS)-0833, 2021). A site's number counts its element's sites in the structure's order.", "The gradients are those of the magnetic state, whose order, uneven filling of the orbitals or slight distortion can give a site a gradient or an asymmetry that the structure's symmetry forbids. Where it makes a site's atoms differ, the largest is given. An NQR line leaves out the hyperfine field of that order, which would split it.", "The remaining notes are on the crystal's structure and ground state.", "r²SCAN puts the magnetic metals Cr, Fe and Co too low in energy beside many of their compounds, so one that has been made can seem unstable, most of all where that element is among its competing phases.", "r²SCAN can give a metal moments that are too large, or that the real one lacks, and can choose the wrong order."], "caution": "Some of these results are doubtful; see the notes after them.", "structure": {"cell": {"a": 6.423, "b": 3.68, "c": 7.578, "beta": 90.5}, "sites": [["Zr", "1a", 0, 0, 0], ["Zr", "1b", 0.1036, 0.5, 0.3501], ["Ti", "1a", 0.5072, 0, 0.8492], ["Fe", "1a", 0.4271, 0, 0.2289], ["Fe", "1a", 0.944, 0, 0.6208], ["Fe", "1b", 0.179, 0.5, 0.7224], ["Fe", "1b", 0.6867, 0.5, 0.1234], ["As", "1a", 0.3349, 0, 0.5465], ["As", "1a", 0.7876, 0, 0.325], ["As", "1b", 0.3138, 0.5, 0.0297], ["As", "1b", 0.7861, 0.5, 0.791]], "relaxed_in": "r²SCAN", "starting_structure": "a calculated one from the Open Quantum Materials Database"}, "values": {"sites": {"Zr1": {"Vzz_1e21_V_per_m2": -3.71, "asymmetry": 0.68, "isotope": "91Zr", "quadrupole_coupling_size_MHz": 15.8, "highest_NQR_line_MHz": 4.4}, "Zr2": {"Vzz_1e21_V_per_m2": -4.52, "asymmetry": 0.86, "isotope": "91Zr", "quadrupole_coupling_size_MHz": 19.2, "highest_NQR_line_MHz": 5.21}, "Ti": {"Vzz_1e21_V_per_m2": -1.73, "asymmetry": 0.13, "isotope": "49Ti", "quadrupole_coupling_size_MHz": 10.3, "highest_NQR_line_MHz": 2.2}, "Fe1": {"Vzz_1e21_V_per_m2": -2.44, "asymmetry": 0.19}, "Fe2": {"Vzz_1e21_V_per_m2": -2.89, "asymmetry": 0.07}, "Fe3": {"Vzz_1e21_V_per_m2": 2.59, "asymmetry": 0.79}, "Fe4": {"Vzz_1e21_V_per_m2": -2.83, "asymmetry": 0.77}, "As1": {"Vzz_1e21_V_per_m2": 10.8, "asymmetry": 0.78, "Vzz_axis": "at 46° to its shortest bond (to Fe)", "isotope": "75As", "quadrupole_coupling_size_MHz": 81.5, "highest_NQR_line_MHz": 44.7}, "As2": {"Vzz_1e21_V_per_m2": 1.93, "asymmetry": 0.82, "Vzz_axis": "at 62° to its shortest bond (to Fe)", "isotope": "75As", "quadrupole_coupling_size_MHz": 14.5, "highest_NQR_line_MHz": 8.04}, "As3": {"Vzz_1e21_V_per_m2": 4.28, "asymmetry": 0.06, "Vzz_axis": "at 13° to its shortest bond (to Fe)", "isotope": "75As", "quadrupole_coupling_size_MHz": 32.2, "highest_NQR_line_MHz": 16.1}, "As4": {"Vzz_1e21_V_per_m2": 7.58, "asymmetry": 0.43, "Vzz_axis": "at 49° to its shortest bond (to Fe)", "isotope": "75As", "quadrupole_coupling_size_MHz": 57.0, "highest_NQR_line_MHz": 29.4}}}, "ground_state": {"method": "r²SCAN", "program": "dft", "energy_above_hull_meV_per_atom": 82, "magnetic_order": "antiferromagnetic"}, "notes_on_the_results": {"notes": ["By Löwdin's projections, As1's p orbital along the axis of Vzz holds 1.23 electrons, and the two across it 1.33 each on average; As3's p orbital along the axis of Vzz holds 1.35 electrons, and the two across it 1.34 each on average; As4's p orbital along the axis of Vzz holds 1.29 electrons, and the two across it 1.35 each on average. These counts move charge from anions to cations, so they compare only between sites with like neighbours, and to about 0.03 electron. In our tests an imbalance of under 0.2 electron followed the gradient poorly.", "At Zr1, Zr2, Ti, Fe1, Fe2, Fe3 and Fe4, a coarser mesh of k-points may change the gradient by up to a quarter, or by 0.04 × 10²¹ V/m² where it is small.", "Where the asymmetry is near 1, Vzz's sign and axis say little."]}, "run_times": {"this_property": ["r²SCAN single point with electric field gradients, 2 runs (22 atoms, spin-polarised): 2.3 min (256 k-points) and 6.1 min (504 k-points) on 16 vCPUs.", "r²SCAN single point (22 atoms, 256 k-points, spin-polarised): 3.5 min on 16 vCPUs (Intel Xeon).", "Together these used 3.2 vCPU-hours."]}}